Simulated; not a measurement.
{"material": "amorphous SiO₂/largely crystalline HfO₂ with an oxide layer of 75% C and 25% Lu", "family": "dipole layers between amorphous silica and largely crystalline hafnia", "design": {"dopant": "Lu", "codopant": "C", "share": 75}, "added_cations_1e14_per_cm2": {"C": 5.44, "Lu": 1.81}, "method": "Learned potentials made this structure. NEP89 quenched the two films, and PET-MAD relaxed them, and then, with every mass set to 25 u, melted the middle of the stack at 5000 K, held it at 3200 K for 4.5 ps, cooled it to 1400 K in 9 ps and then to 100 K, and relaxed it. r²SCAN at 500 eV (PAW, Γ point, dipole correction) then relaxed it for up to 12 steps, towards 0.12 eV/Å. Atoms tagged 0 stayed where the potentials put them, and those tagged 2 moved as one body. The undoped stacks' and crystalline oxides' values were calculated beforehand in the DFT code, with the same PAW files. A threshold shift is the vacuum step of a blank, which is the same stack with a layer of HfO₂, less this stack's. In trials with C alone, no chain of bonds joined the silica to the hafnia in 12 of 16 cells. The shift of such a cell is that of two separate faces with the oxide between them, and not of a bonded gate stack. About half of the carbon was free CO₂.", "check_against_measurements": "This method missed its check: for six elements, differences between mean shifts were 0.32 V off, where 0.25 was allowed and predicting no change gives 0.44. That supports a large change's direction, and not its size. The other quantities are unchecked. No measured shift was compared for C. No measured shift was compared for Lu.", "limits": "There is no silicon channel, gate metal or fixed charge, and the layer was put at the interface by hand. The potentials have no explicit long-range electrostatics. PET-MAD's energies favour large dipoles more than r²SCAN's do, so it probably exaggerates differences between layers. The slab's free faces can set its gap. The melt's height is fixed by an assumed volume for each oxide, which the added thickness mostly repeats.", "note": "This is one small glass. Its step scatters from glass to glass by 0.6 to 1.2 V, depending on the layer, so only the mean of many is a prediction. A state's shares are as the DFT code divides it among the atoms, and another division would give other shares.", "zero_of_the_shifts": "The blank only adds HfO₂ to HfO₂, which should shift nothing, yet its vacuum step lies 0.26 ± 0.05 V from that of the stack with no layer, for an unknown cause. So the zero of these shifts is unsure by about that much, and those from the blank were mostly more negative than the measured ones.", "threshold_shift_of_all_cells_V": {"mean": -0.466, "standard_error": 0.112, "cells": 119, "mean_from_the_stack_with_no_layer": -0.196}, "r2SCAN": {"vacuum_step_hafnia_less_silica_eV": -0.765, "slab_gap_eV": 4.318, "highest_filled_state_shares": {"O": 0.94, "Si": 0.0, "Hf": 0.05, "C": 0.0, "Lu": 0.01}, "lowest_empty_state_shares": {"O": 0.54, "Si": 0.06, "Hf": 0.26, "C": 0.1, "Lu": 0.03}, "threshold_shift_V": -0.916, "largest_force_left_eV_per_angstrom": 0.229, "dopants": {"C": {"effective_coordination_number": 2.29, "oxygen_bond_angstrom": 1.2, "share_of_its_oxygens_on_Si": 0.07, "share_of_its_oxygens_on_Hf": 0.36}, "Lu": {"effective_coordination_number": 4.68, "oxygen_bond_angstrom": 2.169, "share_of_its_oxygens_on_Si": 0.09, "share_of_its_oxygens_on_Hf": 0.73}}, "Si_O_Si_bridges": 46, "oxygens_on_one_Si": 4, "O_O_bonds": 0}, "structure_from_the_learned_potentials": {"cell_angstrom": [10.5, 10.5, 30.0], "elements": "O O Si O O Si O Si Si O O O Si O O O O O O O O O O Si O O O O O Si Si O Si Si O O O O Si O O O O Si Si O Si Si Si O O Si Si O Si O O O Si O O O Si O Si O O Si O O O Si O O Hf O O O Hf O Hf O O O O O O Hf O O Hf O O O O O Hf O Hf O Hf O Hf O Hf Hf O Hf Hf Hf O Hf O O Hf O O Hf O Hf O Hf O O O O O O O O Hf Hf O Hf O O O O Hf O Hf O O O C Lu C C O O Lu O O O O C O O O C O O O O O O C", "tags": "10111001000001111011110001100110010111100010001010000010110100100001101012122121121112211211112112221122221222212121212211221221111211122221121211111111111111111111111", "positions_angstrom": [[6.937, 8.852, 11.311], [4.267, 9.809, 8.763], [3.78, 0.854, 12.05], [9.866, 2.957, 13.645], [0.004, 3.919, 11.105], [1.011, 0.326, 6.716], [6.202, 9.382, 6.842], [9.684, 10.359, 11.828], [4.406, 6.244, 7.184], [1.91, 1.123, 5.614], [3.037, 5.492, 7.575], [6.726, 3.792, 5.155], [10.164, 8.204, 6.603], [1.004, 6.324, 10.036], [10.331, 1.322, 11.634], [2.805, 10.217, 12.71], [8.203, 2.94, 11.636], [7.624, 4.59, 7.573], [2.085, 9.155, 10.377], [8.216, 0.092, 12.633], [3.606, 2.32, 12.745], [3.306, 0.903, 10.458], [8.337, 10.475, 7.833], [10.288, 6.881, 9.144], [7.386, 8.302, 8.882], [1.953, 4.006, 9.372], [9.203, 9.698, 10.428], [5.408, 3.419, 7.436], [9.9, 5.67, 8.138], [1.941, 9.024, 12.012], [6.781, 10.433, 11.754], [10.489, 1.35, 7.421], [3.357, 1.663, 6.141], [1.257, 4.812, 10.61], [8.288, 2.269, 6.501], [1.979, 5.114, 12.036], [3.909, 5.005, 13.517], [9.879, 3.826, 16.774], [8.152, 8.449, 10.277], [9.252, 4.658, 5.651], [2.946, 2.609, 7.422], [0.332, 9.541, 5.99], [5.31, 0.253, 12.383], [2.288, 4.052, 7.75], [7.985, 3.82, 6.183], [8.599, 2.178, 9.137], [7.5, 2.453, 10.277], [4.647, 9.438, 7.222], [2.819, 10.225, 9.369], [0.233, 6.815, 5.968], [1.908, 10.267, 7.94], [6.268, 4.406, 8.426], [8.918, 1.454, 7.739], [4.84, 5.424, 5.819], [3.654, 3.407, 14.008], [10.433, 8.205, 8.217], [2.559, 7.575, 12.487], [6.481, 3.649, 9.83], [7.622, 9.087, 7.496], [9.108, 7.134, 10.289], [4.16, 0.255, 6.369], [5.475, 5.844, 8.393], [9.784, 2.824, 12.063], [4.175, 7.852, 6.975], [10.364, 5.351, 6.606], [8.543, 8.26, 6.443], [1.026, 4.237, 6.749], [2.691, 6.06, 13.143], [9.99, 6.888, 19.058], [4.233, 2.712, 5.225], [6.799, 1.015, 10.532], [5.255, 3.833, 5.84], [8.23, 3.157, 19.512], [6.695, 0.797, 24.785], [1.435, 2.597, 20.646], [6.698, 4.297, 24.795], [1.444, 0.795, 24.786], [0.171, 7.934, 21.271], [2.739, 9.538, 24.416], [3.536, 3.837, 17.402], [4.227, 4.499, 19.168], [9.465, 2.545, 23.026], [1.318, 2.522, 18.584], [5.573, 2.131, 19.045], [5.484, 9.247, 19.153], [9.136, 7.797, 24.838], [6.743, 6.044, 22.833], [6.552, 6.157, 20.66], [5.81, 4.305, 20.965], [6.74, 9.547, 22.828], [1.119, 9.596, 20.619], [0.347, 0.887, 21.246], [7.924, 0.57, 20.477], [0.788, 1.537, 16.284], [6.744, 2.554, 22.831], [8.137, 7.749, 20.135], [8.079, 4.003, 17.812], [1.492, 6.041, 22.833], [2.742, 2.541, 24.419], [6.696, 7.798, 24.787], [3.662, 7.715, 18.696], [7.472, 2.533, 16.575], [7.991, 9.544, 24.412], [4.212, 9.54, 23.026], [0.078, 0.795, 23.312], [7.992, 2.543, 24.416], [2.6, 8.172, 20.278], [7.992, 6.044, 24.418], [2.74, 6.039, 24.421], [0.077, 7.794, 23.312], [3.885, 7.791, 24.843], [4.389, 0.437, 19.165], [3.89, 4.289, 24.845], [0.397, 4.268, 21.112], [5.326, 7.791, 23.316], [5.692, 7.802, 21.312], [4.214, 6.042, 23.033], [6.773, 9.517, 20.717], [1.444, 7.791, 24.788], [0.081, 4.294, 23.316], [9.474, 10.211, 15.214], [5.288, 2.685, 16.856], [9.136, 0.792, 24.837], [9.463, 9.545, 23.02], [8.039, 5.833, 19.136], [3.884, 0.786, 24.839], [1.494, 2.551, 22.832], [5.192, 6.385, 19.238], [3.173, 3.517, 20.503], [0.468, 9.938, 18.763], [1.53, 3.532, 16.741], [5.331, 4.294, 23.32], [2.587, 0.669, 19.98], [6.878, 2.249, 20.619], [3.832, 1.292, 17.382], [4.217, 2.544, 23.032], [1.49, 9.542, 22.829], [9.14, 4.292, 24.839], [5.326, 0.792, 23.313], [5.43, 0.612, 21.129], [1.73, 0.589, 17.846], [1.447, 4.294, 24.794], [7.354, 4.37, 14.181], [9.464, 6.044, 23.029], [7.044, 5.02, 13.269], [1.237, 6.218, 20.599], [2.278, 6.386, 15.991], [8.89, 6.748, 15.137], [4.896, 2.968, 14.948], [0.984, 9.18, 15.725], [9.363, 2.212, 15.48], [6.753, 5.71, 12.39], [8.182, 6.525, 16.033], [0.354, 9.342, 12.43], [6.342, 0.083, 16.529], [10.5, 9.711, 15.459], [3.149, 9.527, 17.989], [3.108, 7.098, 16.609], [9.583, 6.993, 14.244], [8.818, 6.872, 19.408], [2.299, 3.413, 14.897], [1.438, 5.617, 16.551], [5.428, 8.722, 15.499], [2.168, 6.506, 14.666], [6.054, 4.336, 17.808], [2.734, 5.878, 19.102], [5.872, 9.652, 16.012]]}, "structure_after_r2SCAN": {"cell_angstrom": [10.5, 10.5, 30.0], "elements": "O O Si O O Si O Si Si O O O Si O O O O O O O O O O Si O O O O O Si Si O Si Si O O O O Si O O O O Si Si O Si Si Si O O Si Si O Si O O O Si O O O Si O Si O O Si O O O Si O O Hf O O O Hf O Hf O O O O O O Hf O O Hf O O O O O Hf O Hf O Hf O Hf O Hf Hf O Hf Hf Hf O Hf O O Hf O O Hf O Hf O Hf O O O O O O O O Hf Hf O Hf O O O O Hf O Hf O O O C Lu C C O O Lu O O O O C O O O C O O O O O O C", "tags": "10111001000001111011110001100110010111100010001010000010110100100001101012122121121112211211112112221122221222212121212211221221111211122221121211111111111111111111111", "positions_angstrom": [[6.995, 8.858, 11.33], [4.267, 9.809, 8.763], [3.846, 0.883, 11.936], [9.941, 3.025, 13.525], [-0.049, 3.977, 10.99], [1.011, 0.326, 6.716], [6.202, 9.382, 6.842], [9.718, 10.395, 11.764], [4.406, 6.244, 7.184], [1.91, 1.123, 5.614], [3.037, 5.492, 7.575], [6.726, 3.792, 5.155], [10.164, 8.204, 6.603], [1.039, 6.345, 9.983], [10.336, 1.363, 11.526], [2.836, 10.294, 12.637], [8.187, 2.949, 11.607], [7.624, 4.59, 7.573], [2.062, 9.196, 10.34], [8.268, 0.13, 12.601], [3.793, 2.412, 12.45], [3.324, 0.928, 10.368], [8.337, 10.475, 7.833], [10.288, 6.881, 9.144], [7.386, 8.302, 8.882], [1.962, 3.993, 9.356], [9.227, 9.698, 10.388], [5.408, 3.419, 7.436], [9.9, 5.67, 8.138], [1.969, 9.084, 11.971], [6.823, 10.442, 11.737], [10.489, 1.35, 7.421], [3.357, 1.663, 6.141], [1.25, 4.827, 10.555], [8.288, 2.269, 6.501], [1.973, 5.118, 11.964], [4.096, 5.137, 13.177], [10.162, 3.615, 16.425], [8.172, 8.449, 10.266], [9.252, 4.658, 5.651], [2.946, 2.609, 7.422], [0.332, 9.541, 5.99], [5.338, 0.221, 12.34], [2.288, 4.052, 7.75], [7.985, 3.82, 6.183], [8.599, 2.178, 9.137], [7.485, 2.448, 10.26], [4.647, 9.438, 7.222], [2.818, 10.236, 9.339], [0.233, 6.815, 5.968], [1.908, 10.267, 7.94], [6.268, 4.406, 8.426], [8.918, 1.454, 7.739], [4.84, 5.424, 5.819], [3.916, 3.526, 13.668], [10.433, 8.205, 8.217], [2.597, 7.63, 12.385], [6.455, 3.624, 9.814], [7.622, 9.087, 7.496], [9.122, 7.131, 10.294], [4.16, 0.255, 6.369], [5.475, 5.844, 8.393], [9.782, 2.867, 11.96], [4.175, 7.852, 6.975], [10.364, 5.351, 6.606], [8.543, 8.26, 6.443], [1.026, 4.237, 6.749], [2.772, 6.094, 12.967], [10.28, 6.94, 18.448], [4.233, 2.712, 5.225], [6.809, 0.998, 10.5], [5.255, 3.833, 5.84], [8.515, 3.099, 19.082], [7.024, 0.718, 24.29], [1.754, 2.491, 20.173], [7.027, 4.217, 24.3], [1.773, 0.716, 24.291], [0.467, 7.841, 20.763], [3.068, 9.458, 23.922], [3.814, 3.725, 17.009], [4.583, 4.392, 18.742], [9.794, 2.466, 22.531], [1.616, 2.358, 18.126], [5.862, 2.075, 18.574], [5.838, 9.188, 18.657], [9.466, 7.718, 24.343], [7.072, 5.964, 22.339], [6.899, 6.083, 20.185], [6.112, 4.239, 20.49], [7.069, 9.468, 22.333], [1.428, 9.506, 20.129], [0.657, 0.795, 20.751], [8.23, 0.512, 19.981], [1.144, 1.387, 15.804], [7.073, 2.474, 22.337], [8.419, 7.732, 19.546], [8.351, 3.938, 17.383], [1.821, 5.962, 22.339], [3.071, 2.462, 23.925], [7.025, 7.719, 24.292], [4.044, 7.635, 18.303], [7.724, 2.398, 16.189], [8.32, 9.464, 23.917], [4.541, 9.46, 22.531], [0.407, 0.716, 22.817], [8.321, 2.464, 23.921], [2.938, 8.109, 19.842], [8.321, 5.965, 23.924], [3.07, 5.96, 23.926], [0.406, 7.715, 22.818], [4.214, 7.712, 24.349], [4.715, 0.361, 18.704], [4.219, 4.21, 24.351], [0.725, 4.18, 20.608], [5.655, 7.712, 22.821], [6.021, 7.731, 20.814], [4.543, 5.962, 22.538], [7.124, 9.434, 20.223], [1.772, 7.712, 24.294], [0.41, 4.215, 22.821], [9.553, 9.944, 15.244], [5.565, 2.617, 16.397], [9.465, 0.712, 24.342], [9.792, 9.466, 22.526], [8.473, 5.698, 18.798], [4.213, 0.707, 24.344], [1.823, 2.472, 22.338], [5.595, 6.299, 18.736], [3.509, 3.349, 20.017], [0.788, 9.822, 18.261], [1.79, 3.41, 16.365], [5.66, 4.214, 22.825], [2.898, 0.543, 19.49], [7.173, 2.173, 20.153], [4.158, 1.19, 16.896], [4.546, 2.464, 22.538], [1.819, 9.463, 22.335], [9.469, 4.213, 24.345], [5.655, 0.712, 22.819], [5.746, 0.527, 20.638], [2.081, 0.44, 17.357], [1.776, 4.214, 24.299], [7.187, 5.298, 13.444], [9.793, 5.965, 22.535], [6.787, 5.678, 12.422], [1.559, 6.13, 20.127], [2.454, 6.274, 15.783], [9.153, 6.236, 15.048], [5.214, 3.106, 14.516], [1.118, 8.893, 15.391], [9.614, 1.95, 15.229], [6.407, 6.077, 11.402], [8.504, 5.897, 15.961], [0.383, 9.402, 12.401], [6.313, 0.074, 15.351], [10.599, 9.423, 15.32], [3.506, 9.412, 17.52], [3.359, 6.974, 16.29], [9.768, 6.632, 14.158], [9.145, 6.845, 18.884], [2.563, 3.477, 14.535], [1.66, 5.514, 16.418], [5.525, 8.479, 14.721], [2.204, 6.377, 14.481], [6.345, 4.261, 17.333], [3.137, 5.798, 18.753], [5.894, 9.529, 15.04]]}, "run_times": ["melt and quench of 2 cells with the learned potential PET-MAD, 64 runs (167 atoms): 2,391 to 5,762 s each on 4 vCPUs (AMD EPYC, Intel Xeon).", "r²SCAN relaxation, 122 runs (167 atoms): 195 to 1,183 s each on 16 vCPUs (AMD EPYC, Intel Xeon).", "HSE06 single point, 4 runs (167 atoms): 502 to 599 s each on 16 vCPUs (AMD EPYC).", "r²SCAN relaxation (167 atoms): 534 s on 16 vCPUs (AMD EPYC)."]}